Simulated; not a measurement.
{"formula": "Ni2Rh7", "space_group": "P-31m", "property": "magnetocrystalline anisotropy and orbital moments", "method": {"name": "r²SCAN with spin–orbit coupling, in the projected form, by second variation, summed by tetrahedra", "program": "dft", "known_error": "On 20 ferromagnetic metals in our tests, given their measured structures and orders, it had the measured easy direction for 16 and the anisotropy constant within a factor of two for 10, but another order can reverse its sign. r²SCAN has no unique form for spins that can tilt. On 60 random magnets with small cells, in the DFT code but with smearing, older PAW data and coarser k-meshes, the spin–orbit part in its multicollinear form, which we trust less, differed from the projected form's by a median of 21%, and had the other sign for 6. In the projected form, second variation came within 10% of self-consistent runs for 56 of the 58 of those that had both."}, "notes": ["The anisotropy is for 0 K, and includes the dipolar energy. We haven't tested the orbital moments against measurements.", "The remaining notes are on the crystal's structure and ground state.", "r²SCAN can give a metal moments that are too large, or that the real one lacks, and can choose the wrong order."], "caution": "The crystal's structure or ground state is in some doubt; see the notes after the results.", "values": {"anisotropy_constant_MJ_per_m3": 0.41, "anisotropy_energy_meV_per_magnetic_atom": 0.1, "easy_axis": "c", "direction_is_clear_of_the_k_point_error": true, "orbital_moments_μB": {"spins along c": {"Ni": 0.065, "Rh1": 0.081, "Rh2": 0.016}, "spins along [1 −1 0]": {"Ni": 0.058, "Rh1": 0.052, "Rh2": 0.02}}}, "structure": {"cell": {"a": 4.605, "c": 6.469}, "sites": [["Ni", "2c", "1/3", "2/3", 0], ["Rh", "1a", 0, 0, 0], ["Rh", "6k", 0.3335, 0, 0.3275]], "relaxed_in": "r²SCAN", "starting_structure": "a calculated one from the Alexandria database"}, "ground_state": {"method": "r²SCAN", "program": "dft", "energy_above_hull_meV_per_atom": 37, "magnetic_order": "antiferromagnetic"}, "notes_on_the_results": {"notes": ["In the calculated order, spins are parallel out to 5.32 Å, and opposed in all of the Ni–Ni pairs at 6.47 Å and in all of the Rh1–Rh1 pairs at 6.47 Å. That leaves out the Rh atoms with smaller moments. An element's sites are numbered as they come in the structure. The real crystal's pattern can be another.", "Spin–orbit coupling is added to the collinear state by second variation. In r²SCAN the spin moments within atomic spheres are Ni ±1.02, Rh1 ±0.73, Rh2 ±0.26 μB. The magnetic atoms are taken to be those of Ni and Rh1.", "The easy axis is c. Spins at right angles to it, along [1 −1 0], cost 0.102 meV per magnetic atom more, so K = 0.41 MJ/m³, to within about 0.04 from the k-points and how they are summed.", "In meV per magnetic atom, the energy along [1 −1 0] less that along c is made of +0.145 from spin–orbit coupling in second variation with smearing, −0.021 from removing the smearing and −0.022 from the dipolar fields between the atoms (without a sample's shape). Half the change in each element's spin–orbit energy is Ni +0.085, Rh +0.060. That splits what two elements cause together equally between them, and would add up to the first part if second order were exact.", "Orbital moments are means over a site's atoms, projected on orthogonalised (Löwdin) atomic orbitals, in second variation, and positive where parallel to the atom's spin.", "The dipolar part is summed over the spin density of the run without spin–orbit coupling. It leaves out each atom's field on itself, taking an atom to be all the points that lie nearest to it.", "In its projected form, r²SCAN sees the spin density only along the direction that is being tested, so a tilt of the spins away from that direction has no exchange field.", "The finest k-mesh has 5,184 points. The directions' energies are summed on it by tetrahedra, which have no smearing but converge more slowly with the k-mesh. The density, the spin and orbital moments and the elements' shares have a Gaussian smearing of 0.1 eV. The PAW data and the cutoff, of 528 eV, are the defaults of the DFT code.", "The remaining notes are on the crystal's structure and ground state.", "The ground state leaves out spin–orbit coupling, which is strong on Rh, and can change or remove the moments, and with them the order and any gap."]}, "run_times": {"this_property": ["r²SCAN single point (18 atoms, 192 k-points, spin-polarised): 36 s on 8 vCPUs (Intel Xeon).", "NumPy and SciPy, dipolar sum over the spin density: 11 s on 8 vCPUs (Intel Xeon).", "r²SCAN single point with force-theorem magnetic anisotropy, continued from the converged state, 2 runs (18 atoms, 192 k-points, spin-polarised): 12 min (1,536-point k-mesh for the non-self-consistent bands) and 31 min (5,184-point k-mesh for the non-self-consistent bands) on 8 vCPUs (Intel Xeon).", "Together these used 5.8 vCPU-hours."]}}